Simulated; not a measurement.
{"formula": "HfZr3Sn2N2", "space_group": "P3m1", "property": "relaxed structure and formation energy", "method": {"name": "r²SCAN", "program": "dft", "known_error": "On compounds other than oxides and halides in our tests, it missed measured formation enthalpies by 0.06 eV per atom and volumes by 1.6% on average. Its competing phases and elements may have used any of our builds. Put on one zero, their energies agreed within 0.13 meV per atom in nine of ten, but about one magnetic run in fifty ended in another state."}, "notes": ["A learned potential took the relaxation's first steps, and DFT finished it. No distortion of lower symmetry was looked for, except any that an order of spins or orbitals brings, so the crystal may be unstable against one.", "The values with spin–orbit coupling rest on a further run, with no atom moved. All the others leave it out.", "The hull is built from a list of measured and predicted phases of these elements, in the same method. Most of those were relaxed by a learned potential and then loosely by DFT, which in a few left the potential's cell as it was.", "In our tests the cohesive energies of 22 transition metals missed by 0.4 eV per atom on average, and a compound carries its elements' errors in proportion.", "The states at the Fermi level are averaged over about 0.1 eV.", "A label such as Zr1 counts that element's sites, in the structure's order.", "Our list of phases has no other structure of this formula, so none was compared."], "structure": {"cell": {"a": 3.293, "c": 14.593}, "sites": [["Hf", "1a", 0, 0, 0], ["Zr", "1a", 0, 0, 0.3268], ["Zr", "1b", "1/3", "2/3", 0.4992], ["Zr", "1b", "1/3", "2/3", 0.8291], ["Sn", "1a", 0, 0, 0.6643], ["Sn", "1b", "1/3", "2/3", 0.1622], ["N", "1c", "2/3", "1/3", 0.4131], ["N", "1c", "2/3", "1/3", 0.9195]], "relaxed_in": "r²SCAN", "before_relaxation": {"source": "a calculated one from the Open Quantum Materials Database", "space_group": "P3m1", "cell": {"a": 3.306, "c": 14.658}, "sites": [["Hf", "1a", 0, 0, 0], ["Zr", "1a", 0, 0, 0.3284], ["Zr", "1b", "1/3", "2/3", 0.5012], ["Zr", "1b", "1/3", "2/3", 0.8294], ["Sn", "1a", 0, 0, 0.6654], ["Sn", "1b", "1/3", "2/3", 0.1633], ["N", "1c", "2/3", "1/3", 0.4152], ["N", "1c", "2/3", "1/3", 0.9199]]}}, "values": {"formation_energy_eV_per_atom": -1.19, "energy_above_hull_meV_per_atom": 92, "cohesive_energy_eV_per_atom": 6.13, "band_gap_eV": 0.0, "states_at_fermi_level_per_eV_per_atom": 0.42, "unenhanced_sommerfeld_coefficient_mJ_per_K2_per_mol_of_atoms": 0.98, "density_g_per_cm3": 8.7, "volume_Å3_per_atom": 17.13, "magnetic_order": "none", "formation_energy_with_spin_orbit_eV_per_atom": -1.191, "band_gap_with_spin_orbit_eV": 0.0, "states_at_fermi_level_with_spin_orbit_per_eV_per_atom": 0.41, "dimensions_of_bonding": 3, "is_polar": true, "nearest_neighbours_Å": {"Hf–N": 2.23, "Zr–N": 2.28, "Hf–Sn": 3.04, "Zr–Sn": 3.06}, "neighbours": {"Hf": "3 N at 2.23 Å, 3 Sn at 3.04 Å, 3 Zr at 3.14 Å and 6 Hf at 3.29 Å", "Zr1 and Zr2": "3 N at 2.28 Å, 3 Sn at 3.06 to 3.07 Å and 9 Zr at 3.15 to 3.29 Å", "Zr3": "3 N at 2.31 Å, 3 Sn at 3.07 Å, 3 Hf at 3.14 Å and 6 Zr at 3.29 Å", "Sn1": "6 Zr at 3.07 Å and 6 Sn at 3.29 Å [anticuboctahedron]", "Sn2": "3 Hf at 3.04 Å, 3 Zr at 3.06 Å and 6 Sn at 3.29 Å [anticuboctahedron]", "N1": "6 Zr at 2.28 Å [NZr₆ octahedron]", "N2": "3 Hf at 2.23 Å and 3 Zr at 2.31 Å [NHf₃Zr₃ octahedron, angles 87 to 95°]"}, "lowest_mixture_of_other_formulas": [{"formula": "HfZrN2", "space_group": "P6_3/mmc", "share_of_atoms": 0.5, "formation_energy_eV_per_atom": -1.97, "structure_is_from": "Alexandria"}, {"formula": "Zr5Sn4", "space_group": "P6_3/mcm", "share_of_atoms": 0.375, "formation_energy_eV_per_atom": -0.65, "structure_is_from": "the Materials Project"}, {"formula": "ZrSn2", "space_group": "Fddd", "share_of_atoms": 0.125, "formation_energy_eV_per_atom": -0.434, "structure_is_from": "the Materials Project"}], "energy_above_that_mixture_meV_per_atom": 92}, "notes_on_the_results": {"notes": ["Through its 3 N, Hf shares edges with 3 Zr, and corners with 6 Hf (Hf–N–Hf 95°) and 3 Zr. Through their 3 N, Zr1 and Zr2 each share edges with 3 Zr, and corners with 9 Zr (Zr–N–Zr 92 to 180°). Through its 3 N, Zr3 shares edges with 3 Hf, and corners with 3 Hf and 6 Zr (Zr–N–Zr 91°). That count leaves out Sn.", "The formation energy is relative to hcp Hf, ω-Zr (lower in r²SCAN than its usual form), grey Sn and N₂ molecules.", "No lower state came from starting with parallel or opposed spins."]}, "run_times": {"relaxation_and_ground_state": ["The learned potential PET-MAD, first guess at the structure, which DFT may not use (8 atoms): 11 s on 4 vCPUs (Intel Xeon).", "r²SCAN single point, 10 runs (8 atoms): from 7 s (324 k-points, light settings) to 27 s (900 k-points) on 4 vCPUs, summing to 2.3 min.", "r²SCAN single point, 2 runs (16 atoms, spin-polarised, light settings): 21 s (162 k-points) and 22 s (144 k-points) on 16 vCPUs (AMD EPYC).", "r²SCAN relaxation (8 atoms, 288 k-points, 6 steps): 17 s on 4 vCPUs (AMD EPYC).", "r²SCAN relaxation (8 atoms, 900 k-points, 5 steps): 15 s on 16 vCPUs (AMD EPYC).", "r²SCAN single point with band energies (8 atoms, 432 k-points, bands at 182 k-points): 13 s on 16 vCPUs (AMD EPYC).", "r²SCAN single point with density of states (8 atoms, 162 k-points, 1,296-point k-mesh for the density of states): 14 s on 4 vCPUs (AMD EPYC).", "r²SCAN+SOC single point with density of states (8 atoms, 162 k-points, 1,296-point k-mesh for the density of states): 18 s on 16 vCPUs (AMD EPYC).", "Together these used 36 vCPU-minutes."]}}